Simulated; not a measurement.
{"material": "amorphous HfAl₂O₅", "defect": "interstitial K", "method": "These results are calculated by density functional theory, in the hybrid HSE06 unless a key names another functional. The film is modelled by 6 periodic cells, with no surface, which were chosen from 8 for a low energy and a wide gap. First the learned potential PET-MAD-S 1.6 quenched them from the melt at about 70 K/ps, with springs to keep hot anions from pairing. r²SCAN then aged each by keeping whichever of over 100 local disturbances lowered it, and r²SCAN+rVV10 relaxed it to zero stress. Plain r²SCAN then relaxed its atoms once more. Each site is a random hollow of a cell. The film only relaxes about the defect, and isn't melted or annealed with it, so an impurity that was there during growth may be bonded otherwise. The search can move the defect by a bond or more, and to another place at each charge. Our plane-wave PAW DFT code relaxed each charge at fixed volume and spin, first in r²SCAN (500 eV) from distorted starts and from the neighbouring charges' structures, and then in HSE06 (450 eV) from the best of those, at the k-point (¼, ¼, ¼), with Γ too for the band edges. Spin–orbit coupling and zero-point motion are left out. Charged cells have Kumagai and Oba's correction, and vertical levels that of Gake et al., both in our own code, with the film's dielectric constants from perturbation theory in r²SCAN, at Γ in one to three of its cells.", "known_error": "In our tests, mostly on vacancies, H and main-group guests in oxides and nitrides, a site's thermodynamic level in HSE06 moved by 0.05 eV in VASP at the same structures (root mean square), by 0.2 in a cell four times as large, and by 0.2 with 60% more starts, which moved a mean of six sites by 0.1. Most hardly moved, and a few by 1 eV or more. Those starts moved HSE06's vertical levels by 0.4 eV, and formation energies in both HSE06 and r²SCAN by 0.2, apart from two sites in Si₃N₄. Where we compared them, HSE06's gaps of such cells lay from about 1.5 eV under measured ones (SiO₂ and AlN) to about 1 over (Nb₂O₅), so whether a level near an edge is in a real film's gap isn't settled.", "check_against_measurements": "In HSE06, eleven vertical levels in amorphous oxides were 0.9 eV from measured absorption, photoemission and detrapping energies (root mean square), which misses our bar of 0.6, though an absorption also has the attraction that these leave out. The error in a change was 1.2 eV, against 2.1 for predicting none. HSE06's thermodynamic levels in two silicate glasses failed against redox potentials in melts: under 80% of pairs were in order, and changes were worse than predicting none. A melt compensates each charge and these cells don't, and the errors follow the defect's charge, by about 1 eV for each unit.", "definitions": "A level is the Fermi level at which two relaxed charges are equal in energy, whatever barrier lies between them. A vertical level keeps the atoms of its first charge, and has no attraction between electron and hole. Each method's edges are its own highest filled and lowest empty levels of the same cell with nothing added. They can be tail states, and they and the film's own traps can lie on the miscoordinated atoms that a fast quench leaves. U is the level at which a charge gains an electron less that at which it loses one. It is given only at sites where every carrier is on or beside the defect, and the spin on the K changes in both steps with no bond between anions made or broken, so its mean needn't be the difference of the mean levels. A carrier counts as spread if under about half of it lies in a sphere of 15 atoms' volume. So small a cell can't hold a shallow, hydrogen-like state. A state with no unpaired electron is spin-restricted. Each method has its own state of each charge, which is the lowest that it found, except that one with a spread carrier has to be 0.7 eV lower to count, and one with a carrier trapped elsewhere 0.5 eV. Charges that weren't tried can be lower, as the film itself can trap further carriers. A bond is any contact within 0.45 Å of the covalent radii's sum that no third atom bridges at over 80°. Formation energies have the Fermi level at the method's own valence edge, and exchange atoms with bcc K. They leave out what the glass itself gained, where undoing the defect shows a gain. If the K held all the change, its formal valence would be the charge. An atom's spin or share is that in its Voronoi cell.", "charges_tried": ["+1", "0"], "site": "5 of 6", "place_angstrom": [0.03, 2.4, 0.38], "the_host_cells_atoms_by_number_of_bonds_in_r2scan": {"Al": {"4": 15, "5": 12, "6": 1}, "Hf": {"5": 1, "6": 10, "7": 3}, "O": {"2": 6, "3": 56, "4": 8}}, "structure_before_relaxing_made_from_the_r2scan_host": {"lattice_angstrom": [[10.618, 0.159, -0.004], [0.159, 11.308, 0.23], [-0.005, 0.229, 10.898]], "positions_angstrom": {"Al1": [0.99, 9.96, 5.15], "Al2": [2.52, 11.26, 3.13], "Al3": [4.6, 9.72, 4.42], "Al4": [9.24, 10.96, 9.61], "Al5": [4.25, 2.27, 3.97], "Al6": [3.45, 5.4, 7.94], "Al7": [0.37, 10.29, 1.71], "Al8": [7.95, 9.86, 1.03], "Al9": [1.33, 5.86, 6.26], "Al10": [2.02, 4.98, 10.68], "Al11": [8.77, 0.58, 6.3], "Al12": [4.76, 6.37, 10.6], "Al13": [8.96, 1.45, 0.62], "Al14": [5.3, 5.09, 2.77], "Al15": [1.32, 0.73, 10.4], "Al16": [6.18, 1.04, 2.01], "Al17": [0.28, 8.64, 10.12], "Al18": [4.34, 3.21, 1.13], "Al19": [1.11, 1.17, 5.49], "Al20": [1.08, 3.37, 8.15], "Al21": [9.32, 8.65, 3.55], "Al22": [3.36, 9.65, 9.55], "Al23": [10.14, 5.83, 8.77], "Al24": [3.46, 7.29, 4.1], "Al25": [6.49, 0.38, 4.96], "Al26": [2.28, 7.64, 0.85], "Al27": [2.99, 8.5, 6.92], "Al28": [2.62, 1.19, 8.22], "Hf29": [7.99, 7.47, 10.2], "Hf30": [9.93, 8.75, 7.07], "Hf31": [6.82, 5.94, 7.63], "Hf32": [9.13, 1.92, 3.62], "Hf33": [6.51, 9.34, 7.4], "Hf34": [1.32, 2.82, 2.35], "Hf35": [6.52, 7.05, 4.59], "Hf36": [5.72, 0.67, 9.84], "Hf37": [5.57, 2.73, 7.17], "Hf38": [8.48, 2.88, 8.6], "Hf39": [5.12, 9.12, 1.51], "Hf40": [1.18, 5.87, 3.1], "Hf41": [9.1, 4.32, 5.71], "Hf42": [8.8, 5.41, 2.33], "O43": [9.84, 7.03, 2.91], "O44": [-0.4, 8.75, 5.03], "O45": [10.76, 5.18, 5.09], "O46": [4.16, 9.29, 8.01], "O47": [4.97, 4.94, 0.99], "O48": [6.89, 5.74, 3.03], "O49": [3.45, 5.52, 9.72], "O50": [10.42, 11.64, 10.9], "O51": [6.49, 10.65, 1.79], "O52": [8.18, 5.79, 0.59], "O53": [8.33, 10.14, 6.82], "O54": [2.52, 7.51, 2.63], "O55": [5.89, 7.5, 6.52], "O56": [1.64, 2.17, 9.41], "O57": [6.76, 1.24, 6.45], "O58": [10.59, 6.75, 7.27], "O59": [5.05, 4.78, 7.62], "O60": [10.23, 1.65, 1.87], "O61": [4.64, 5.96, 4.13], "O62": [2.31, 4.28, 3.22], "O63": [3.49, 8.68, 5.24], "O64": [6.07, 6.77, 9.51], "O65": [2.81, 6.82, 7.22], "O66": [4.97, 3.37, 2.82], "O67": [10.62, 11.42, 5.97], "O68": [7.7, 8.43, 4.06], "O69": [5.77, 10.23, 5.6], "O70": [8.99, 0.97, 8.14], "O71": [7.84, 5.96, 5.76], "O72": [7.95, 7.96, 8.06], "O73": [8.13, 0.37, 4.42], "O74": [9.1, 2.97, 10.39], "O75": [4.14, 7.57, 0.55], "O76": [10.39, 9.83, 8.73], "O77": [0.83, 8.78, 0.91], "O78": [2.26, -0.05, 4.84], "O79": [2.14, 8.4, 9.92], "O80": [8.38, 5.52, 8.87], "O81": [8.55, 3.84, 3.77], "O82": [9.14, 2.3, 5.74], "O83": [1.06, 10.2, 3.36], "O84": [5.16, 8.28, 3.45], "O85": [6.88, 8.38, 0.8], "O86": [0.81, 4.68, 9.48], "O87": [9.29, 9.92, 2.24], "O88": [1.63, 1.9, 6.98], "O89": [1.64, 6.0, 0.91], "O90": [4.33, 1.43, 8.38], "O91": [7.76, 1.75, 1.97], "O92": [5.18, 1.71, 0.68], "O93": [10.57, 4.48, 2.12], "O94": [4.48, 10.43, 10.74], "O95": [1.75, 0.12, 1.15], "O96": [4.0, 10.35, 2.89], "O97": [7.82, 0.41, 10.65], "O98": [10.08, 7.26, 9.83], "O99": [0.55, 2.11, 4.11], "O100": [2.31, 11.07, 9.36], "O101": [10.04, 3.94, 7.63], "O102": [2.12, 4.47, 7.22], "O103": [8.93, 9.39, 10.57], "O104": [7.35, 3.9, 7.08], "O105": [2.63, 3.32, 0.68], "O106": [5.53, 1.03, 3.66], "O107": [4.38, 2.61, 5.63], "O108": [2.01, 6.57, 4.81], "O109": [2.95, 1.66, 2.95], "O110": [6.58, 10.49, 9.0], "O111": [6.56, 2.34, 9.05], "O112": [1.36, 9.09, 6.71], "K113": [0.03, 2.4, 0.38]}}, "gap_in_hse06_ev": 5.74, "gap_in_r2scan_ev": 4.64, "levels": [{"charges": "+1/0", "above_valence_edge_in_hse06_ev": 5.47, "below_conduction_edge_in_hse06_ev": 0.27, "above_valence_edge_in_r2scan_ev": 4.54, "notes_on_hse06": ["Here a carrier lies mainly on the film's atoms beyond the defect's first neighbours at charge 0, in a trap that the film has anyway or that the defect made."]}], "states_in_hse06": [{"charge": "+1", "unpaired_electrons": 0, "lowest_of_the_charges_tried_at_fermi_levels": "below 5.47 eV", "formation_energy_in_r2scan_ev": -2.55, "correction_included_in_hse06_ev": 0.31, "bonds_of_the_added_K": "O at 2.28, O at 2.39, O at 2.41, O at 2.52, O at 2.67, O at 2.85, O at 3.00 Å", "unpaired_electrons_tried_in_either_method": [0], "starts": {"HSE06": 1, "r²SCAN": 7}, "largest_force_ev_per_angstrom": 0.033, "relaxed_positions_of_atoms_that_moved_over_0.15_angstrom": {"Al21": [9.48, 8.66, 3.49], "Hf38": [8.46, 2.59, 8.25], "Hf40": [1.33, 5.91, 3.05], "Hf42": [8.79, 5.82, 2.77], "O43": [10.28, 7.23, 2.86], "O48": [6.8, 5.53, 3.18], "O52": [8.27, 6.09, 0.96], "O54": [2.69, 7.56, 2.58], "O60": [10.19, 1.94, 1.74], "O68": [8.01, 7.73, 3.63], "O70": [8.97, 0.69, 8.04], "O74": [9.08, 2.55, 10.05], "O80": [8.42, 5.61, 8.99], "O82": [9.16, 2.3, 5.92], "O84": [5.35, 8.38, 3.51], "O93": [10.58, 4.65, 2.39], "K113": [-0.99, 4.12, 0.2]}}, {"charge": "0", "unpaired_electrons": 1, "carriers": "some trapped elsewhere in the film", "lowest_of_the_charges_tried_at_fermi_levels": "above 5.47 eV", "formation_energy_in_r2scan_ev": 1.98, "bonds_of_the_added_K": "O at 2.29, O at 2.40, O at 2.41, O at 2.52, O at 2.69, O at 2.84, O at 3.01 Å", "atoms_with_most_spin": [{"atom": "Al18", "spin": 0.46, "from_the_added_atom_angstrom": 5.3, "bonds": "O at 1.88, O at 1.88, O at 1.88, O at 1.97 Å"}], "other_minima": [{"uncorrected_energy_over_this_in_hse06_ev": 0.08, "unpaired_electrons": 1}], "unpaired_electrons_tried_in_either_method": [1], "starts": {"HSE06": 2, "r²SCAN": 14}, "largest_force_ev_per_angstrom": 0.038, "relaxed_positions_of_atoms_that_moved_over_0.15_angstrom": {"Al13": [8.94, 1.3, 0.54], "Al14": [5.16, 5.02, 2.77], "Al18": [4.47, 3.23, 0.78], "Al21": [9.47, 8.64, 3.49], "Hf38": [8.45, 2.58, 8.24], "Hf40": [1.33, 5.91, 3.02], "Hf42": [8.78, 5.79, 2.77], "O43": [10.27, 7.21, 2.87], "O47": [4.86, 5.14, 1.04], "O48": [6.79, 5.49, 3.19], "O51": [6.54, 10.54, 1.98], "O52": [8.27, 6.07, 0.95], "O53": [8.27, 10.06, 6.69], "O54": [2.73, 7.54, 2.54], "O60": [10.2, 1.94, 1.73], "O66": [4.94, 3.3, 2.59], "O68": [7.99, 7.71, 3.61], "O70": [8.94, 0.67, 8.04], "O74": [9.06, 2.54, 10.05], "O75": [4.13, 7.71, 0.36], "O82": [9.16, 2.3, 5.97], "O84": [5.31, 8.35, 3.52], "O92": [5.22, 1.52, 0.64], "O93": [10.57, 4.64, 2.39], "O97": [7.76, 0.27, 10.67], "O107": [4.45, 2.69, 5.5], "K113": [-0.97, 4.1, 0.2]}}]}